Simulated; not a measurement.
{"formula": "Ca2MgIn2", "space_group": "P4/mbm", "property": "orbital make-up of the electronic states", "method": {"name": "r²SCAN, with Löwdin's projections of the states", "program": "our DFT code", "known_error": "In our tests on 61 crystals, our DFT code and VASP agreed within 0.05 eV on a centre and 1 point on a share nine times in ten, but another choice of orbitals often changes a share by 10 to 60% of itself, and typically moves a centre by 0.1 eV, or by 0.3 for an early metal's d and 0.7 for a metal's p."}, "notes": ["Our DFT code projects the states on free atoms' orbitals, made orthogonal by Löwdin's method, and our own script averages over energy, so counts and shares are approximate.", "A shell's centre is the mean energy of the middle 80% of its filled states, over all its element's atoms, and its marks are the means around their 10% and 90% points. Its count includes its share of the bonds, so a formally empty shell has one too.", "Energies are from the Fermi level, and states are counted down to −17 eV. A shell may have gaps between its marks, so its centre is a mean and needn't be a level. Weight in a distant band can pull a mark far out, and the centre too.", "Densities of states are of both spins, and are converged to about 5%, except beside narrow peaks and in dips. Those at the Fermi level are averaged over about 0.1 eV, so beside a steep edge they take in its tail.", "The rest of the states lies in shells that aren't named, such as most elements' outer s, or in no orbital, as between the atoms. Most metals' empty p shells aren't projected on, so their neighbours' counts and shares take in part of that weight.", "The empty d shell of Ca is projected on for the shares, and not for the counts.", "The d shell of Ca is wide enough to take in part of the neighbours' states, so its weight at the Fermi level can be too high.", "These states are calculated without spin–orbit coupling, which would split In 5p."], "values": {"filled_shells": {"In 5s": {"electrons_per_atom": 1.5, "centre_eV": -5.34, "lower_mark_eV": -7.0, "upper_mark_eV": -2.0}, "In 5p": {"electrons_per_atom": 3.1, "centre_eV": -1.56, "lower_mark_eV": -4.2, "upper_mark_eV": -0.3}}, "states_at_the_fermi_level_per_eV_per_atom": 0.55, "mean_states_per_eV_per_atom_in_ranges_from_the_fermi_level": {"−1.5 to 0 eV": 0.61, "−0.3 to 0 eV": 0.52, "0 to 0.3 eV": 0.72, "0 to 1.5 eV": 0.52}, "shares_at_the_fermi_level_percent": {"In 5p": 43, "Ca 3d": 38, "In 5s": 3, "the rest": 16}, "states_at_the_fermi_level_per_eV_per_atom_of_its_element": {"Ca 3d": 0.52, "In 5s": 0.044, "In 5p": 0.59}}, "structure": {"cell": {"a": 7.749, "c": 4.878}, "sites": [["Ca", "4g", 0.1678, 0.6678, 0], ["Mg", "2b", 0, 0, 0.5], ["In", "4h", 0.3659, 0.8659, 0.5]], "relaxed_in": "r²SCAN", "starting_structure": "a calculated one from the Alexandria database"}, "ground_state": {"method": "r²SCAN", "program": "our DFT code", "energy_above_hull_meV_per_atom": 66, "magnetic_order": "none"}, "notes_on_the_results": {"notes": ["Within 1.5 eV of the Fermi level the density of states, per eV and atom and averaged over about 0.1 eV, is highest (0.80) at −0.50 eV. It stays above half of that from −1.53 to +0.68 eV, which reaches beyond those 1.5 eV. Within 1.5 eV of the Fermi level it is lowest (0.31) at +1.40 eV."]}, "run_times": {"this_property": ["Our DFT code, r²SCAN single point with density of states, 2 runs (10 atoms, 175 k-points, 1,134-point k-mesh for the density of states): 23 to 24 s each on 16 vCPUs (Intel Xeon).", "Of these, the runs added for the analysis of the shells (methods run: r²SCAN) used 6.4 vCPU-minutes.", "Of these, the runs added for the analysis of the Fermi level (methods run: r²SCAN) used 6.1 vCPU-minutes.", "A calculation may also rest on runs that weren't added for it."]}}